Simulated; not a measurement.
{"formula": "Sc2MgRh3", "space_group": "P4/mmm", "property": "electric field gradients and quadrupole couplings", "method": {"name": "r²SCAN", "program": "dft", "known_error": "In our tests on 74 crystals, 83 quadrupole couplings of various elements lay typically 10% from the measured ones, and within 25% four times in five, though small ones can be far off."}, "notes": ["The gradients are for atoms at rest. Vzz is the tensor's principal value of largest size. A coupling is the size of eQVzz/h, for the isotope's tabulated quadrupole moment Q (Stone, IAEA, INDC(NDS)-0833, 2021). A site's number counts its element's sites in the structure's order."], "caution": "Some of these results are doubtful; see the notes after them.", "values": {"sites": {"Sc": {"Vzz_1e21_V_per_m2": 0.04}, "Mg": {"Vzz_1e21_V_per_m2": -0.1, "asymmetry": 0.0, "isotope": "25Mg", "quadrupole_coupling_size_MHz": 0.46, "highest_NQR_line_MHz": 0.138}, "Rh1": {"Vzz_1e21_V_per_m2": null}, "Rh2": {"Vzz_1e21_V_per_m2": null}}}, "structure": {"cell": {"a": 3.182, "c": 9.436}, "sites": [["Sc", "2g", 0, 0, 0.3268], ["Mg", "1a", 0, 0, 0], ["Rh", "1d", 0.5, 0.5, 0.5], ["Rh", "2h", 0.5, 0.5, 0.165]], "relaxed_in": "r²SCAN", "starting_structure": "a calculated one from the Open Quantum Materials Database"}, "ground_state": {"method": "r²SCAN", "program": "dft", "energy_above_hull_meV_per_atom": 13, "magnetic_order": "none"}, "notes_on_the_results": {"notes": ["In 10²¹ V/m², Vzz comes out as +0.03 (asymmetry 0.00) at Rh1 and +0.06 (asymmetry 0.00) at Rh2. That isn't given as a value, since it changes much with the k-points.", "At Sc, a coarser mesh of k-points changes the gradient by 18%.", "At Mg, a coarser mesh of k-points may change the gradient by up to a quarter, or by 0.04 × 10²¹ V/m² where it is small.", "At Sc the asymmetry comes out as 0.00, with Vzz along c, and 45Sc's coupling and highest NQR line as 0.206 and 0.044 MHz. Only Vzz is given as a value, and it shows only that the gradient is near zero, since in a metal so small a one may be mostly the k-mesh's noise.", "The remaining notes are on the crystal's structure and ground state.", "The crystal lies 13 meV per atom above another structure of this formula, one built by analogy with a form of Sc₂Rh₃Cd, in space group P-3m1."]}, "run_times": {"this_property": ["r²SCAN single point with electric field gradients (6 atoms, 3,888 k-points): 10 s on 16 vCPUs (AMD EPYC).", "r²SCAN single point with electric field gradients (6 atoms, 1,960 k-points): 17 s on 4 vCPUs (AMD EPYC).", "Together these used 3.8 vCPU-minutes."]}}